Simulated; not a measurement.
{"formula": "Ba2B10O17", "space_group": "P-1", "property": "band gap", "method": {"name": "HSE06, without phonons or spin–orbit coupling, but for the values that name the coupling", "program": "dft"}, "notes": ["Coordinates of k are in the reciprocal axes of the conventional cell."], "values": {"band_gap_eV": 7.63, "gap_type": "indirect", "valence_top_at": "zone-boundary point k = (0.5, 0, 0)", "conduction_bottom_at": "Γ", "least_direct_gap_eV": 7.72, "least_direct_gap_at": "Γ", "band_gap_with_spin_orbit_eV": 7.63}, "structure": {"cell": {"a": 6.732, "b": 9.926, "c": 10.116, "alpha": 76.09, "beta": 82.74, "gamma": 72.88}, "sites": [["Ba", "2i", 0.2279, 0.4775, 0.2097], ["Ba", "2i", 0.2477, 0.0219, 0.278], ["B", "2i", 0.0142, 0.7686, 0.4742], ["B", "2i", 0.1356, 0.2497, 0.9798], ["B", "2i", 0.2164, 0.7069, 0.8839], ["B", "2i", 0.2365, 0.5045, 0.5308], ["B", "2i", 0.247, 0.1071, 0.6979], ["B", "2i", 0.2698, 0.9905, 0.9532], ["B", "2i", 0.2727, 0.7991, 0.6299], ["B", "2i", 0.3008, 0.3894, 0.7828], ["B", "2i", 0.3577, 0.2436, 0.4765], ["B", "2i", 0.5038, 0.729, 0.0108], ["O", "2i", 0.0509, 0.1337, 0.6602], ["O", "2i", 0.0706, 0.6654, 0.9774], ["O", "2i", 0.1343, 0.0976, 0.0087], ["O", "2i", 0.121, 0.6242, 0.4482], ["O", "2i", 0.1603, 0.3117, 0.8327], ["O", "2i", 0.1564, 0.7767, 0.7538], ["O", "2i", 0.1668, 0.2311, 0.4301], ["O", "2i", 0.1674, 0.8293, 0.5153], ["O", "2i", 0.2491, 0.498, 0.6675], ["O", "2i", 0.2949, 0.2629, 0.0552], ["O", "2i", 0.3216, 0.0087, 0.8155], ["O", "2i", 0.3642, 0.8659, 0.0396], ["O", "2i", 0.3462, 0.3953, 0.4693], ["O", "2i", 0.3976, 0.1577, 0.6145], ["O", "2i", 0.4157, 0.6702, 0.9194], ["O", "2i", 0.4742, 0.8022, 0.6258], ["O", "2i", 0.469, 0.374, 0.8519]], "relaxed_in": "r²SCAN", "starting_structure": "a measured one from the Crystallography Open Database"}, "ground_state": {"method": "r²SCAN", "program": "dft", "energy_above_hull_meV_per_atom": 0, "band_gap_eV": 6.47, "magnetic_order": "none"}, "notes_on_the_results": {"notes": ["Spin–orbit coupling doesn't change the gap in r²SCAN on this structure, and so is taken not to change HSE06's."], "on_the_method": {"known_error": "In our tests on 19 crystals other than halides to which it gave over 6 eV, HSE06 missed the measured gap, mostly an edge of absorption, by 0.65 eV on average, and was usually too narrow."}}, "run_times": {"this_property": ["HSE06 single point with band energies (58 atoms, 12 k-points, bands at 7 k-points): 37 s on 32 vCPUs (AMD EPYC).", "r²SCAN+SOC single point with band energies (58 atoms, 18 k-points, with a search for the band edges over many further k-points): 65 s on 16 vCPUs (AMD EPYC).", "Together these used 37 vCPU-minutes.", "Of these, the runs added for a study of the band edges with spin–orbit coupling (methods run: r²SCAN+SOC) used 17 vCPU-minutes.", "A calculation may also rest on runs that weren't added for it."]}}